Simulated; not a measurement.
{"formula": "BiSbTe3", "space_group": "R3m", "property": "point defect", "of": {"defect": "interstitial Sb"}, "method": {"name": "HSE06 supercell at one k-point, with the atoms held where r²SCAN+rVV10 left them after a search in PBEsol, and corrected for its size", "program": "VASP 6.6.1, with our DFT code for the band gap and the permittivities, and pydefect 0.10.1 for the correction", "known_error": "This sort of defect wasn't checked systematically, but donors' levels deeper than 0.1 eV were 0.3 eV from measured ones on average, and anion vacancies' 0.5 eV."}, "notes": ["The search stops at a charge of +3, though the defect has more electrons to lose. So a level may be missing where the Fermi level is low.", "Only its likeliest places were calculated, so a lower one may have been missed. Only the nearest neighbours are listed, so longer bonds may be left out.", "The remaining notes are on the crystal's structure and ground state.", "Without spin–orbit coupling, the gap in r²SCAN+rVV10 of a compound of Pb, Bi or Po can be far wider than the real one, as it is in PbTe and Bi₂Te₃.", "With spin–orbit coupling a gap in r²SCAN+rVV10 is usually too narrow, so it needn't be nearer the real one than the gap without."], "caution": "Some of these results are doubtful; see the notes after them.", "structure": {"cell": {"a": 4.338, "c": 31.251}, "sites": [["Bi", "3a", 0, 0, 0], ["Sb", "3a", 0, 0, 0.2046], ["Te", "3a", 0, 0, 0.3893], ["Te", "3a", 0, 0, 0.6006], ["Te", "3a", 0, 0, 0.8181]], "relaxed_in": "r²SCAN+rVV10", "starting_structure": "a calculated one from the Materials Project"}, "values": {"host_band_gap_eV": 0.64, "stable_charges": [3, -1], "further_charges_may_be_stable": true, "transition_levels": [{"charges": "+3/-1", "above_valence_band_eV": 0.62, "below_conduction_band_eV": 0.02}]}, "ground_state": {"method": "r²SCAN+rVV10", "program": "our DFT code", "energy_above_hull_meV_per_atom": 2, "magnetic_order": "none"}, "notes_on_the_results": {"notes": ["Charges from +3 to −1 were calculated, in a supercell of 50 atoms whose images lie 11.5 Å apart. There, at one mean-value k-point, away from Γ, VASP relaxed 20 defect structures with PBEsol, and then, with r²SCAN+rVV10, the best at each charge that the defect held. A relaxation stops, often at its first step in the second functional, once it is predicted to gain under 4 meV more in the first or 8 meV in the second, and that gain is counted. One that runs out of steps may have up to 50 meV left. The size correction (after Kumagai and Oba) uses a static permittivity of 23 to 150 by axis, from our DFT code's perturbation theory with r²SCAN. That functional gives this crystal a direct gap of only 0.51 eV, so the permittivity is a rough one, from a coarse k-mesh that avoids the points of high symmetry.", "VASP then ran HSE06 on five of the defect's structures and on the perfect cell, with the atoms held. Those are the states that were stable in r²SCAN or might become so, and the hybrid hasn't tested any other charge. The valence-band top is the perfect cell's highest level, moved by r²SCAN's step from its k-point to the true top, and the gap of 0.6 eV is HSE06's by our DFT code. Spin–orbit coupling is left out, and may narrow that gap by up to about 1 eV.", "As the Fermi level rises through the gap, the defect's charge goes from +3 to −1. (+3/−1) lies 0.62 eV above the valence-band top and 0.02 eV below the conduction-band bottom. It takes more than one electron at once, but there the charge +2 lies 0.01 eV higher by a hydrogen-like estimate, +1 lies 0.03 eV higher by a hydrogen-like estimate and 0 lies 0.05 eV higher by a hydrogen-like estimate, so near that a negative U isn't shown.", "Counting from the valence-band top, the study from r²SCAN+rVV10's energies, in the same gap, has (+3/−1) at 0.62 eV.", "At a charge of +3, it has 6 Te at 2.99 to 3.02 Å, 1 Sb at 3.53 Å and 1 Bi at 3.59 Å. At a charge of −1, it has 2 Te at 2.73 to 3.21 Å and 2 Bi at 2.94 to 3.01 Å, and one Te atom has moved 1.7 Å away from it.", "The level (+3/−1) lies so near the conduction-band bottom that the charge −1 may not be stable."]}, "run_times": {"this_property": ["Our DFT code, r²SCAN single point, 2 runs (5 atoms): 9 s (64 k-points) and 10 s (338 k-points) on 4 vCPUs.", "Our DFT code, r²SCAN single point with band energies, 4 runs (5 atoms): from 8 s (144 k-points, bands at 14 k-points) to 15 s (144 k-points, bands at 88 k-points) on 4 vCPUs, summing to 39 s.", "Our DFT code, HSE06 single point with band energies (5 atoms, 100 k-points, bands at 9 k-points): 97 s on 16 vCPUs (AMD EPYC).", "Our DFT code, r²SCAN DFPT permittivity and Born charges with their ground state (5 atoms, 50 k-points): 2.5 min on 4 vCPUs (AMD EPYC).", "Our DFT code, r²SCAN DFPT Γ-point phonons with their ground state (5 atoms, 50 k-points): 6.8 min on 4 vCPUs (Intel Xeon 6975P-C).", "pydefect, finite-size charge corrections, 26 runs: 2 to 4 s each on 4 vCPUs, summing to 70 s.", "Its runs, timed or not, include those on the perfect crystal, and the semilocal search for the defect's structures."]}}